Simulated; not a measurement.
{"formula": "C12H12HoNaO12", "space_group": "C222_1", "property": "one free layer's structure and bands, and the energy to peel it off the crystal", "method": {"name": "r²SCAN+rVV10, with HSE06 for the gap that is marked so", "program": "our DFT code", "known_error": "In our tests its exfoliation energies lay within the wide scatter of measurements for three crystals and 35% under the one measurement for a fourth, the gaps of 11 monolayers were on average a fifth narrower than tunnelling spectra give on a substrate (which itself narrows them), and the ionisation energies of three dichalcogenides were within 0.15 eV of the usual values on a substrate, so that with the narrow gaps their affinities came out 0.4 to 0.6 eV too large, while wide-gap BN's ionisation energy was 1.5 eV too small. Those tests were all without HSE06."}, "notes": ["The layers touch through hydrogen atoms and may be held by hydrogen bonds, which hold none of the crystals in our tests.", "X lies along the layer's a, and Y along its b.", "The band edges leave out the 4f levels of Ho, which may really lie in the gap and set the ionisation energy or the affinity.", "The layer's values leave out spin–orbit coupling.", "The shortest contact between the crystal's layers is H–O.", "The layer was relaxed with about 14 Å of vacuum between its images, keeping its symmetry, and wasn't tested for distortions or unstable vibrations. Its cell is converged to about 0.3% by its stress, with any steps made between relaxations in fixed cells.", "The space group and the ground state are the bulk crystal's, as are the sizes of the errors in the later notes, though their warnings about the method hold for the layer too.", "The remaining notes are on the crystal's structure and ground state.", "Ho is calculated as trivalent, with its 4f electrons held in the core, so their moment and levels are left out. Its PAW file is pslibrary's, regenerated with an added f projector that was set by agreement with VASP.", "The gap in r²SCAN+rVV10 is usually too narrow, but the 4f levels that are left out, above all Pr's and Tb's, can really lie inside a wide gap, and make the real one narrower still."], "caution": "Some of these results are doubtful; see the notes after them.", "structure": {"free_layer": {"layer_group_in_its_standard_setting": "p2_12_12", "cell": {"a": 6.661, "b": 7.583, "gamma": 90.0}, "columns": ["element", "x", "y", "height_Å"], "atoms": [["Na", 0.5, 0.5, -3.158], ["Na", 0.0, 0.0, 3.158], ["Ho", 0.0, 0.5, -1.627], ["Ho", 0.5, 0.0, 1.627], ["H", 0.3118, 0.5706, -8.394], ["H", 0.6882, 0.4294, -8.394], ["H", 0.3142, 0.5724, -5.914], ["H", 0.6858, 0.4276, -5.914], ["H", 0.1744, 0.2378, -5.21], ["H", 0.8256, 0.7622, -5.21], ["H", 0.2214, 0.039, -5.178], ["H", 0.7786, 0.961, -5.178], ["H", 0.1157, 0.1609, -3.077], ["H", 0.8843, 0.8391, -3.077], ["H", 0.2272, 0.9913, -1.365], ["H", 0.7728, 0.0087, -1.365], ["H", 0.2728, 0.4913, 1.365], ["H", 0.7272, 0.5087, 1.365], ["H", 0.3843, 0.6609, 3.077], ["H", 0.6157, 0.3391, 3.077], ["H", 0.2786, 0.539, 5.178], ["H", 0.7214, 0.461, 5.178], ["H", 0.3256, 0.7378, 5.21], ["H", 0.6744, 0.2622, 5.21], ["H", 0.1858, 0.0724, 5.914], ["H", 0.8142, 0.9275, 5.914], ["H", 0.1882, 0.0706, 8.394], ["H", 0.8118, 0.9294, 8.394], ["C", 0.0, 0.5, -10.031], ["C", 0.0, 0.5, -8.543], ["C", 0.1774, 0.5396, -7.829], ["C", 0.8226, 0.4604, -7.829], ["C", 0.1784, 0.5393, -6.46], ["C", 0.8216, 0.4607, -6.46], ["C", 0.0, 0.5, -5.73], ["C", 0.0, 0.5, -4.313], ["C", 0.089, 0.066, -1.195], ["C", 0.911, 0.934, -1.195], ["C", 0.393, 0.6612, -0.141], ["C", 0.607, 0.3388, -0.141], ["C", 0.107, 0.1612, 0.141], ["C", 0.893, 0.8388, 0.141], ["C", 0.411, 0.566, 1.195], ["C", 0.589, 0.434, 1.195], ["C", 0.5, 0.0, 4.313], ["C", 0.5, 0.0, 5.73], ["C", 0.3216, 0.0393, 6.46], ["C", 0.6784, 0.9607, 6.46], ["C", 0.3226, 0.0396, 7.829], ["C", 0.6774, 0.9604, 7.829], ["C", 0.5, 0.0, 8.543], ["C", 0.5, 0.0, 10.031], ["O", 0.0759, 0.3664, -10.534], ["O", 0.9241, 0.6336, -10.534], ["O", 0.2167, 0.1427, -4.622], ["O", 0.7833, 0.8573, -4.622], ["O", 0.1651, 0.5145, -3.616], ["O", 0.8349, 0.4855, -3.616], ["O", 0.0624, 0.1973, -2.192], ["O", 0.9376, 0.8027, -2.192], ["O", 0.3199, 0.5775, -1.117], ["O", 0.6801, 0.4225, -1.117], ["O", 0.4531, 0.8171, -0.205], ["O", 0.5469, 0.1829, -0.205], ["O", 0.0469, 0.3171, 0.205], ["O", 0.9531, 0.6829, 0.205], ["O", 0.1801, 0.0775, 1.117], ["O", 0.8199, 0.9225, 1.117], ["O", 0.4376, 0.6973, 2.192], ["O", 0.5624, 0.3027, 2.192], ["O", 0.3349, 0.0145, 3.616], ["O", 0.6651, 0.9855, 3.616], ["O", 0.2833, 0.6427, 4.622], ["O", 0.7167, 0.3573, 4.622], ["O", 0.4241, 0.8664, 10.534], ["O", 0.5759, 0.1336, 10.534]], "relaxed_in": "r²SCAN+rVV10"}, "bulk_crystal": {"cell": {"a": 6.774, "b": 30.247, "c": 7.364}, "sites": [["Na", "4b", 0, 0.1421, 0.25], ["Ho", "4b", 0, 0.6957, 0.25], ["H", "8c", 0.1204, 0.1037, 0.5957], ["H", "8c", 0.1101, 0.3499, 0.3855], ["H", "8c", 0.1081, 0.0983, 0.912], ["H", "8c", 0.2232, 0.2919, 0.2287], ["H", "8c", 0.1841, 0.0302, 0.7612], ["H", "8c", 0.1841, 0.0521, 0.2433], ["C", "4b", 0, 0.4155, 0.25], ["C", "4b", 0, 0.4648, 0.25], ["C", "4b", 0, 0.5567, 0.25], ["C", "4b", 0, 0.6056, 0.25], ["C", "8c", 0.0918, 0.2869, 0.3124], ["C", "8c", 0.1093, 0.2434, 0.4128], ["C", "8c", 0.1787, 0.4663, 0.7458], ["C", "8c", 0.1783, 0.488, 0.2561], ["O", "8c", 0.0098, 0.1007, 0.5134], ["O", "8c", 0.0439, 0.242, 0.5714], ["O", "8c", 0.0769, 0.3209, 0.445], ["O", "8c", 0.1595, 0.3952, 0.2847], ["O", "8c", 0.1617, 0.3732, 0.7556], ["O", "8c", 0.1848, 0.2108, 0.331]], "relaxed_in": "r²SCAN+rVV10", "starting_structure": "a measured one from the Crystallography Open Database"}}, "values": {"exfoliation_energy_meV_per_Å2": null, "exfoliation_energy_without_relaxing_the_layer_meV_per_Å2": 246.9, "layer_band_gap_eV": null, "layer_spacing_in_the_crystal_Å": 15.12, "shortest_contact_between_layers_Å": 1.59}, "ground_state": {"method": "r²SCAN+rVV10", "program": "our DFT code", "energy_above_hull_meV_per_atom": 132, "magnetic_order_without_4f_moments": "none"}, "notes_on_the_results": {"notes": ["As the free layer relaxes it breaks or forms bonds (Na–O goes from 2.31 to 3.61 Å), so it's no longer the crystal's layer. So the relaxed layer's figures are unreliable, and none is given as a value. Its structure is given as its runs left it.", "The layer changes its shape when it's freed, with atoms moving by up to 2.9 Å.", "The layer's gap comes out indirect, with its valence top at S and its conduction bottom at a point 0.6 of the way from Γ to X, but by under 0.1 eV, too little for the method to settle.", "In HSE06, by our DFT code, at the same positions and without spin–orbit coupling, the layer's gap is 1.39 eV, direct or nearly so. The crystal's gap in HSE06 is 3.76 eV."]}, "run_times": {"this_property": ["Our DFT code, r²SCAN+rVV10 single point, 7 runs (76 atoms): from 18 s (24 k-points) to 73 s (12 k-points, spin-polarised, cell with vacuum) on 16 vCPUs (AMD EPYC), summing to 4.3 min.", "Our DFT code, r²SCAN+rVV10 relaxation in a fixed cell, 6 runs (76 atoms, 12 k-points, cell with vacuum): from 45 s (10 steps) to 9.2 min (spin-polarised, 41 steps) on 16 vCPUs (AMD EPYC), summing to 20 min.", "Our DFT code, r²SCAN+rVV10 single point with band energies, 2 runs (76 atoms, 20 k-points, cell with vacuum): 54 s (bands at 16 k-points) and 94 s (bands at 43 k-points) on 16 vCPUs (AMD EPYC).", "Our DFT code, HSE06 single point with band energies (76 atoms, 9 k-points, bands at 3 k-points, cell with vacuum): 48 min on 32 vCPUs (AMD EPYC).", "Our DFT code, HSE06 single point with band energies (76 atoms, 9 k-points, bands at 1 k-point): 6.2 min on 16 vCPUs (AMD EPYC).", "Together these used 34 vCPU-hours."]}}